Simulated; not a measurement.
{"title": "On ScF₃(100) at its fivefold site, one Sc atom takes 3 Me₂amd in exchange for the surface's halide", "sort": "ligand exchange", "process": "A model of a step in thermal atomic layer etching. Materials and reagents are varied systematically, so this pair needn't be a known or workable etch.", "surface": "ScF₃(100) at its fivefold site. The reacting atom is one of the top Sc atoms, chosen for its low coordination. It starts with 5 F as neighbours, of which no F is terminal.", "notation": "Each energy is that of its equation's right side less the left, so it's negative where energy is released. What isn't in square brackets is a gas. Me₂amd is N,N'-dimethylacetamidinate.", "series": [{"series": "On fluorides and fluorinated surfaces, a metal atom takes 3 Me₂amd in exchange for the surface's halide", "what_changes": "the surface", "here": "ScF₃(100) at its fivefold site"}, {"series": "On ScF₃(100) at its fivefold site, one Sc atom takes 3 of an anionic ligand in exchange for the surface's halide", "what_changes": "the ligand", "here": "Me₂amd"}, {"series": "On ScF₃(100) at its fivefold site, one Sc atom takes one Me₂amd after another", "what_changes": "their number", "here": 3}, {"series": "On fluorides and fluorinated surfaces, a metal atom takes as many Me₂amd as its valence", "what_changes": "the surface", "here": "ScF₃(100) at its fivefold site"}], "method": {"slab": "The slab was cut from the crystal, at r²SCAN+rVV10's lattice, as a stoichiometric and nonpolar one whose ending the learned potential PET-MAD chose. Both its sides were relaxed in r²SCAN+rVV10 before its lowest atoms were held. For this record DFT relaxed all but the 35 held atoms of the slab's 120 (Sc₃₀F₉₀), in a periodic cell of 12.72 by 12.72 Å at 90° (1.62 nm²) that is 32.5 Å high.", "dft": "Plane-wave PAW DFT in our DFT code, with a cutoff of 570 eV (around which the plane waves fade out), the Γ point alone, Gaussian smearing of 0.02 eV and a dipole correction. Each gas is one molecule in a box, at the same cutoff. Structures were converged on r²SCAN+rVV10's own forces, to 0.03 eV/Å unless a doubt says otherwise, by our optimiser, in which a learned potential only chooses the next point. Each energy is then a single point with a search for lower electronic states, magnetic ones included. The values in HSE06-D3(BJ), rev-vdW-DF2, RPBE and ωB97M-V are such single points on r²SCAN+rVV10's structures, and not those methods' own minima or saddles. RPBE has no dispersion term, so can put a state that dispersion binds, as it does a large adsorbed molecule, far too high.", "search": "Each changed surface was searched with the potential PET-MAD-S 1.6, learned from r²SCAN without spin, with D3(BJ) added, in 432 to 720 relaxations from random starts, short hot dynamics, ligands placed anew and hops of anions. Only forms in which every ligand is whole and bonded to the reacting atom, and no other metal atom has moved by over 1.6 Å, were counted. Those counts include a deeper search, from new starts and with more moves of anions, for the surface with 2 Me₂amd on its Sc atom and 2 F fewer, the surface with 3 Me₂amd on its Sc atom and 3 F fewer and the surface without its Sc atom and 3 F. The vacancy was also searched without the limit on moves. More starts were then made from these states' forms and their relatives' (with other ligands, or more or fewer, on this slab or a like one), and most were first relaxed and ranked with a second learned potential. Such a start led DFT to the given form of [the surface without its Sc atom and 3 F] and [the surface without its Sc atom and 3 F, with its other metal atoms free to change sites]. This record's counts and times leave out that ranking, and the starts that weren't kept. Molecules' shapes and spins were searched with the learned potential OrbMol-v2. DFT relaxed the lowest one or few of each, and its own lowest is given. A lower form may exist.", "crystal": "The bulk crystal is ScF₃ in the space group Pm-3m, relaxed in r²SCAN+rVV10, with a 5×5×5 mesh of k-points."}, "known_errors": ["This sort missed our check against the temperatures at which chlorosilanes and TiCl₄ begin to etch fluoride powders, which tests only an order. Over 17 cases, the energy of an atom's whole removal from one flat face in r²SCAN+rVV10 put 28 of 38 like pairs (74%) in the measured order, where the mark was 75% and chance gives 50%. Those cases rest on seven slabs, and no other ligand or sort of surface was tested.", "A search with twice the effort and another seed led DFT to a form of one of the changed surfaces over 0.1 eV lower in 11 of 46 repeated cases (by up to 1.33 eV). Those repeats were made without any deeper search. On halides, slabs with 1.5 to 2.1 times the atoms changed 12 cases' energies by 0.076 eV on average (2.1% of their mean size), and by at most 0.22. VASP, on the same structures and where it found the same total moments, changed 26 cases' energies by 0.035 eV on average (1.3% of their mean size), and by at most 0.18. A finer k-mesh changed 24 cases' energies by 0.007 eV on average (0.2% of their mean size), and by at most 0.08.", "With two or more ligands on the atom, one search alone can miss a far lower form. ", "Molecules and crystals passed our check of the changes between like cases, against measured or tabulated enthalpies, which include the vibrations that these energies lack. r²SCAN+rVV10's mean errors, with their shares of the enthalpies' mean size, were 0.17 eV (5%) for 19 sublimations of halides, 0.10 eV (9%) for 13 gaseous dimers and adducts, 0.31 eV (33%) for 9 gas reactions that each exchange two to four F for Cl (half of it from InF₃ alone) and 0.33 eV (35%) for 4 reactions that form gaseous acetylacetonates. In the first two groups its values mostly lie above the enthalpies. On r²SCAN+rVV10's structures the four shares were 4, 8, 50 and 52% in HSE06-D3(BJ); 11, 10, 39 and 46% in rev-vdW-DF2; 43, 42, 41 and 53% in RPBE; 4, 5, 35 and 24% in ωB97M-V.", "Energies are electronic ones, extrapolated to no smearing, with no zero-point, thermal or entropy terms and no spin–orbit coupling. They hold for this slab and coverage, and the slab's size wasn't varied for this case.", "These are differences between minima. No barrier was calculated, nor any decomposition of the ligands, and each gas is the one written molecule, though some would condense or form larger ones."], "doubts": ["Some of these results are doubtful; see the notes after them."], "values": [{"quantity": "energy to take up the last ligand from its acid", "definition": "[the surface with 2 Me₂amd on its Sc atom and 2 F fewer] + H(Me₂amd) → [the surface with 3 Me₂amd on its Sc atom and 3 F fewer] + HF", "eV": {"r²SCAN+rVV10": 0.75, "HSE06-D3(BJ)": 1.17, "rev-vdW-DF2": 0.94, "RPBE": 2.71, "ωB97M-V": 0.8}, "agreement": "The 4 methods with dispersion agree on the sign, and span 0.42 eV, or 56% of r²SCAN+rVV10's value. RPBE, without dispersion, has the same sign as r²SCAN+rVV10."}, {"quantity": "energy for the atom to leave with its ligands", "definition": "[the surface with 3 Me₂amd on its Sc atom and 3 F fewer] → [the surface without its Sc atom and 3 F] + Sc(Me₂amd)₃", "eV": {"r²SCAN+rVV10": 4.18, "HSE06-D3(BJ)": 4.02, "rev-vdW-DF2": 3.6, "RPBE": 0.47, "ωB97M-V": 4.17}, "agreement": "The 4 methods with dispersion agree on the sign, and span 0.58 eV, or 14% of r²SCAN+rVV10's value. RPBE, without dispersion, has the same sign as r²SCAN+rVV10."}, {"quantity": "energy for the atom to leave as its plain halide", "definition": "[the starting surface] → [the surface without its Sc atom and 3 F] + ScF₃", "eV": {"r²SCAN+rVV10": 5.04, "HSE06-D3(BJ)": 5.53, "rev-vdW-DF2": 4.78, "RPBE": 4.57, "ωB97M-V": 5.09}, "agreement": "The 4 methods with dispersion agree on the sign, and span 0.75 eV, or 15% of r²SCAN+rVV10's value. RPBE, without dispersion, has the same sign as r²SCAN+rVV10."}, {"quantity": "energy of the whole removal from this site", "definition": "[the starting surface] + 3 H(Me₂amd) → [the surface without its Sc atom and 3 F] + Sc(Me₂amd)₃ + 3 HF", "eV": {"r²SCAN+rVV10": 6.12, "HSE06-D3(BJ)": 6.4, "rev-vdW-DF2": 5.95, "RPBE": 6.4, "ωB97M-V": 6.06}, "agreement": "The 4 methods with dispersion agree on the sign, and span 0.45 eV, or 7% of r²SCAN+rVV10's value. RPBE, without dispersion, has the same sign as r²SCAN+rVV10."}, {"quantity": "energy of the vacancy's healing", "definition": "[the surface without its Sc atom and 3 F] → [the surface without its Sc atom and 3 F, with its other metal atoms free to change sites]", "eV": {"r²SCAN+rVV10": -0.47, "HSE06-D3(BJ)": -0.46, "rev-vdW-DF2": -0.44, "ωB97M-V": -0.5}}, {"quantity": "energy of the whole removal from the bulk crystal", "definition": "[one Sc atom's share of the bulk crystal] + 3 H(Me₂amd) → Sc(Me₂amd)₃ + 3 HF", "eV": {"r²SCAN+rVV10": 4.84, "HSE06-D3(BJ)": 4.57, "rev-vdW-DF2": 4.44, "RPBE": 4.31, "ωB97M-V": 4.76}, "agreement": "The 4 methods with dispersion agree on the sign, and span 0.40 eV, or 8% of r²SCAN+rVV10's value. RPBE, without dispersion, has the same sign as r²SCAN+rVV10."}], "notes": ["In the search for the surface with 2 Me₂amd on its Sc atom and 2 F fewer, the learned potential met a form 1.25 eV below its own lowest, in which a ligand was no longer bonded to the reacting atom, and which DFT didn't calculate. That form was passed over, so the state may be metastable.", "In the search for the surface with 3 Me₂amd on its Sc atom and 3 F fewer, the learned potential met a form 1.33 eV below its own lowest, in which a ligand was no longer bonded to the reacting atom, and which DFT didn't calculate. That form was passed over, so the state may be metastable.", "With 3 Me₂amd, the Sc atom has moved 3.4 Å from its site, and is already partly removed.", "The energies of leaving and removal are to the vacancy at the atom's own site. Adding the energy of healing gives them once its neighbours have moved. The healed form includes a wider rearrangement of the slab."], "states": {"about": "All of these are r²SCAN+rVV10's, unless a key names another method. An atom's number is its place in the cell, and a bonded neighbour is any atom within about 1.3 times the sum of the covalent radii. A slab's gap and edges are those of the whole thin slab at its k-points, surface states and underside included, so they aren't the material's own. Where a molecule has no bound empty level, its LUMO is a state of its box. The dipole is the whole cell's, and is positive where its positive end is on top. Numbers differ from state to state. Positions are those of the reacting atom, its ligands and their bonded neighbours, or of the atoms around a vacancy, with the vacuum along +z.", "each": [{"state": "the starting surface", "formula": "Sc₃₀F₉₀", "bonded_neighbours_Å": {"Sc23": "F70 1.92, F97 1.98, F98 1.99, F99 1.99, F92 1.99"}, "bonds_that_tie_it_to_the_surface_Å": {"Sc23": [1.92, 1.98, 1.99, 1.99, 1.99]}, "bader_charges_e": {"Sc23": 2.27}, "gap_eV": {"r²SCAN+rVV10": 5.96, "HSE06-D3(BJ)": 7.66}, "band_edges_from_the_vacuum_eV": {"r²SCAN+rVV10": {"highest_filled": -10.08, "lowest_empty": -4.12}, "HSE06-D3(BJ)": {"highest_filled": -11.18, "lowest_empty": -3.52}}, "dipole_e_Å": 0.01, "positions_Å": "Sc23 8.91 1.27 15.91; F70 8.82 1.41 13.99; F92 10.78 0.63 16.08; F97 9.55 3.12 16.28; F98 7.06 1.87 16.30; F99 8.31 -0.61 16.11"}, {"state": "the surface with 2 Me₂amd on its Sc atom and 2 F fewer", "formula": "Sc₃₀C₈H₁₈N₄F₈₈", "other_starts_relaxed_by_dft_lie_higher_by_eV": [0.04, 0.19], "bonded_neighbours_Å": {"Sc23": "F97 2.05, F99 2.07, F98 2.08, F92 2.09, F70 2.19, N123 2.36, N138 2.39"}, "bonds_that_tie_it_to_the_surface_Å": {"Sc23": [2.05, 2.07, 2.08, 2.09, 2.19]}, "ligands'_bonds_to_metal_atoms_Å": ["Me₂amd: N119–Sc30 2.09, N123–Sc23 2.36", "Me₂amd: N134–Sc26 2.09, N138–Sc23 2.39"], "rise_from_its_starting_place_Å": 0.42, "bader_charges_e": {"Sc23": 2.25, "N119": -1.29, "N123": -1.27, "N134": -1.29, "N138": -1.26, "sum over the ligands": -1.2}, "gap_eV": {"r²SCAN+rVV10": 2.9, "HSE06-D3(BJ)": 4.08}, "dipole_e_Å": 1.59}, {"state": "the surface with 3 Me₂amd on its Sc atom and 3 F fewer", "formula": "Sc₃₀C₁₂H₂₇N₆F₈₇", "other_starts_relaxed_by_dft_lie_higher_by_eV": [0.0, 0.34, 0.7, 0.7, 0.93, 0.93], "bonded_neighbours_Å": {"Sc23": "F110 2.12, F92 2.39, N137 2.14, N122 2.22, N148 2.27, N133 2.31, N152 2.40, N118 2.53, C150 2.56, C135 2.66, C120 2.66"}, "bonds_that_tie_it_to_the_surface_Å": {"Sc23": [2.12, 2.39]}, "ligands'_bonds_to_metal_atoms_Å": ["Me₂amd: N118–Sc23 2.53, N118–Sc24 2.25, C120–Sc23 2.66, N122–Sc21 2.43, N122–Sc23 2.22", "Me₂amd: N133–Sc23 2.31, C135–Sc23 2.66, N137–Sc23 2.14", "Me₂amd: N148–Sc23 2.27, N148–Sc30 2.31, C150–Sc23 2.56, C150–Sc30 2.57, N152–Sc23 2.40, N152–Sc30 2.27"], "rise_from_its_starting_place_Å": 1.79, "bader_charges_e": {"Sc23": 2.06, "N118": -1.32, "N122": -1.31, "N133": -1.31, "N137": -1.35, "N148": -1.31, "N152": -1.31, "sum over the ligands": -1.68}, "gap_eV": {"r²SCAN+rVV10": 2.63, "HSE06-D3(BJ)": 3.82}, "band_edges_from_the_vacuum_eV": {"r²SCAN+rVV10": {"highest_filled": -4.65, "lowest_empty": -2.02}, "HSE06-D3(BJ)": {"highest_filled": -5.17, "lowest_empty": -1.35}}, "dipole_e_Å": 1.91, "positions_Å": "Sc21 11.38 -4.11 15.88; Sc23 10.42 -1.13 17.70; Sc24 7.74 -2.67 16.18; Sc30 13.27 -0.31 16.07; F92 12.02 -1.99 16.14; F110 9.05 -1.16 16.08; N118 8.65 -2.87 18.22; C119 7.47 -2.77 19.08; C120 9.72 -3.49 18.73; C121 9.67 -4.33 19.96; N122 10.89 -3.27 18.10; C123 12.12 -3.67 18.78; H124 6.95 -3.73 19.19; H125 7.72 -2.39 20.07; H126 6.76 -2.06 18.63; H127 10.11 -3.81 20.81; H128 8.65 -4.61 20.22; H129 10.26 -5.23 19.78; H130 12.14 -3.33 19.82; H131 12.97 -3.23 18.27; H132 12.27 -4.76 18.78; N133 10.24 -0.89 19.99; C134 10.73 -1.20 21.31; C135 9.26 -0.02 19.82; C136 8.53 0.69 20.92; N137 8.95 0.18 18.55; C138 7.86 1.04 18.15; H139 11.62 -1.83 21.23; H140 11.04 -0.31 21.88; H141 10.00 -1.74 21.93; H142 7.48 0.38 20.92; H143 8.95 0.48 21.90; H144 8.53 1.76 20.75; H145 6.93 0.81 18.67; H146 8.08 2.10 18.31; H147 7.68 0.91 17.08; N148 11.25 0.69 16.61; C149 10.48 1.63 15.82; C150 11.84 1.00 17.77; C151 11.77 2.27 18.52; N152 12.52 -0.08 18.20; C153 13.31 0.00 19.41; H154 9.88 2.29 16.44; H155 11.14 2.23 15.19; H156 9.82 1.05 15.17; H157 12.78 2.69 18.62; H158 11.11 3.00 18.06; H159 11.43 2.06 19.54; H160 12.71 0.33 20.27; H161 14.15 0.69 19.29; H162 13.72 -0.98 19.63"}, {"state": "H(Me₂amd)", "formula": "C₄H₁₀N₂", "other_starts_relaxed_by_dft_lie_higher_by_eV": [0.05], "bonded_neighbours_Å": {"H1": "N2 1.00"}, "bader_charges_e": {"H1": 0.39, "N6": -1.24}}, {"state": "HF", "formula": "HF", "bonded_neighbours_Å": {"H1": "F2 0.92"}, "bader_charges_e": {"H1": 0.72, "F2": -0.72}}, {"state": "the surface without its Sc atom and 3 F", "formula": "Sc₂₉F₈₇", "other_starts_relaxed_by_dft_lie_higher_by_eV": [0.4, 0.5, 0.62, 0.79], "bonded_neighbours_Å": {"Sc13": "F39 1.91, F69 2.00, F68 2.00, F70 2.00, F61 2.01", "Sc25": "F100 1.99, F109 2.03, F77 2.04, F90 2.04, F99 2.08, F101 2.21", "Sc23": "F97 2.00, F108 2.01, F95 2.02, F71 2.03, F92 2.11, F96 2.16", "Sc24": "F74 1.98, F98 2.00, F94 2.00, F108 2.13, F97 2.13, F99 2.14", "Sc28": "F86 2.00, F105 2.01, F106 2.03, F89 2.04, F109 2.11, F100 2.14", "F95": "Sc23 2.02, Sc22 2.11", "F90": "Sc25 2.04, Sc29 2.09"}, "gap_eV": {"r²SCAN+rVV10": 5.6, "HSE06-D3(BJ)": 7.32}, "dipole_e_Å": 0.18, "positions_Å": "Sc13 8.92 1.25 11.89; Sc23 7.74 -3.77 15.88; Sc24 6.18 -6.68 15.83; Sc25 3.96 2.60 15.89; Sc28 1.01 4.07 15.81; F90 2.55 1.25 15.30; F95 9.05 -5.18 15.27"}, {"state": "Sc(Me₂amd)₃", "formula": "ScC₁₂H₂₇N₆", "bonded_neighbours_Å": {"Sc1": "N21 2.19, N32 2.19, N2 2.19, N36 2.19, N6 2.19, N17 2.19, C34 2.61, C19 2.61, C4 2.61"}, "bader_charges_e": {"Sc1": 2.08, "N2": -1.32, "N6": -1.33, "N17": -1.33, "N21": -1.32, "N32": -1.32, "N36": -1.32}, "homo_lumo_gap_eV": {"r²SCAN+rVV10": 3.82, "HSE06-D3(BJ)": 4.4}, "positions_Å": "Sc1 10.17 10.07 10.27; N2 9.19 10.22 8.31; C3 9.22 10.81 7.00; C4 8.22 9.39 8.67; C5 7.11 9.02 7.73; N6 8.33 8.93 9.92; C7 7.38 8.01 10.48; H8 10.09 11.46 6.92; H9 9.29 10.06 6.20; H10 8.33 11.42 6.79; H11 6.59 9.92 7.39; H12 6.38 8.35 8.19; H13 7.52 8.53 6.85; H14 7.31 7.07 9.92; H15 7.69 7.75 11.49; H16 6.36 8.42 10.55; N17 9.36 11.79 11.37; C18 8.26 12.29 12.15; C19 10.40 12.55 11.04; C20 10.56 13.99 11.46; N21 11.32 11.93 10.29; C22 12.50 12.62 9.86; H23 8.56 12.60 13.16; H24 7.75 13.14 11.68; H25 7.53 11.49 12.26; H26 10.68 14.62 10.58; H27 11.46 14.10 12.05; H28 9.71 14.34 12.03; H29 13.13 11.92 9.31; H30 12.29 13.47 9.20; H31 13.11 13.00 10.70; N32 11.03 8.91 11.91; C33 11.03 8.64 13.33; C34 11.86 8.26 11.09; C35 12.81 7.21 11.60; N36 11.75 8.61 9.82; C37 12.55 8.01 8.78; H38 10.30 9.29 13.81; H39 12.00 8.83 13.80; H40 10.75 7.60 13.57; H41 12.25 6.40 12.08; H42 13.42 6.79 10.81; H43 13.46 7.63 12.37; H44 12.39 6.92 8.71; H45 13.62 8.18 8.91; H46 12.26 8.44 7.83"}, {"state": "ScF₃", "formula": "ScF₃", "bonded_neighbours_Å": {"Sc1": "F3 1.84, F4 1.84, F2 1.84"}, "bader_charges_e": {"Sc1": 2.16, "F4": -0.72}}, {"state": "the surface without its Sc atom and 3 F, with its other metal atoms free to change sites", "formula": "Sc₂₉F₈₇", "other_starts_relaxed_by_dft_lie_higher_by_eV": [0.77, 0.79, 0.99, 1.0, 1.0, 1.1, 1.26], "bonded_neighbours_Å": {"Sc29": "F69 1.92, F96 1.96, F97 2.02, F91 2.02, F95 2.12", "F95": "Sc22 2.11, Sc29 2.12", "F69": "Sc29 1.92, Sc13 2.10", "F97": "Sc29 2.02, Sc23 2.17", "F96": "Sc29 1.96, Sc25 2.12", "F91": "Sc29 2.02, Sc26 2.12", "Sc26": "F81 1.95, F103 2.03, F104 2.04, F98 2.08, F109 2.09, F91 2.12", "Sc21": "F63 1.96, F105 2.04, F93 2.07, F107 2.10, F108 2.10, F92 2.10"}, "gap_eV": {"r²SCAN+rVV10": 5.53, "HSE06-D3(BJ)": 7.13}, "dipole_e_Å": 1.14}]}, "notes_on_the_results": {"doubts": ["In the surface with 2 Me₂amd on its Sc atom and 2 F fewer the ligands come within 2.4 Å of their periodic images, so its energy is that of a crowded layer.", "In the surface with 3 Me₂amd on its Sc atom and 3 F fewer, 3 atoms that lay over 6 Å from the site have moved by over 0.9 Å, so its energy includes a wider rearrangement, and may depend on the cell.", "In the surface without its Sc atom and 3 F, 3 atoms that lay over 6 Å from the site have moved by over 0.9 Å, so its energy includes a wider rearrangement, and may depend on the cell.", "Against the bulk crystal the vacancy costs 1.28 eV in r²SCAN+rVV10 but 1.83 in HSE06-D3(BJ), so its form may be peculiar to the former."]}, "run_times": ["r²SCAN+rVV10 relaxation in our DFT code, with the learned potential PET-MAD choosing the steps, 25 runs (116 to 162 atoms): 44 to 355 s each on 16 vCPUs (AMD EPYC, AMD EPYC 9755, Intel Xeon).", "r²SCAN+rVV10 single point in our DFT code, with a search for lower electronic states, 25 runs (116 to 162 atoms): 87 to 768 s each on 16 vCPUs (AMD EPYC, AMD EPYC 9755, Intel Xeon, Intel Xeon 6975P-C).", "search for low forms with the learned potential PET-MAD and D3(BJ), 7 runs (116 to 162 atoms): 1,313 to 6,730 s each on 16 vCPUs (AMD EPYC, Intel Xeon).", "search for low forms with the learned potential PET-MAD and D3(BJ), 3 runs (116 to 120 atoms): 1,536 to 3,007 s each on 32 vCPUs (AMD EPYC).", "rev-vdW-DF2 single point in our DFT code, with a search for lower electronic states, 5 runs (116 to 162 atoms): 55 to 202 s each on 16 vCPUs (AMD EPYC, AMD EPYC 9755, Intel Xeon).", "RPBE single point in our DFT code, with a search for lower electronic states, 5 runs (116 to 162 atoms): 38 to 102 s each on 16 vCPUs (AMD EPYC, AMD EPYC 9755).", "HSE06-D3(BJ) single point in our DFT code, with a search for lower electronic states, 5 runs (116 to 162 atoms): 18 to 27 s each on one H100.", "ωB97M-V single point in our DFT code, with a search for lower electronic states (120 atoms): 54 s on one H200.", "ωB97M-V single point in our DFT code, with a search for lower electronic states, 4 runs (116 to 162 atoms): 52 to 61 s each on one H100.", "search for a molecule's low forms with the learned potential OrbMol-v2, 4 runs (2 to 46 atoms): 13 to 332 s each on 8 vCPUs (AMD EPYC).", "r²SCAN+rVV10 relaxation of a molecule in our DFT code, with the learned potential OrbMol-v2 choosing the steps, 5 runs (2 to 46 atoms): 12 to 109 s each on 16 vCPUs (AMD EPYC, Intel Xeon).", "r²SCAN+rVV10 single point of a molecule in our DFT code, with a search for lower electronic states, 4 runs (2 to 16 atoms): 32 to 47 s each on 8 vCPUs (AMD EPYC).", "rev-vdW-DF2 single point of a molecule in our DFT code, with a search for lower electronic states, 3 runs (2 to 16 atoms): 18 to 47 s each on 8 vCPUs (AMD EPYC).", "RPBE single point of a molecule in our DFT code, with a search for lower electronic states, 3 runs (2 to 16 atoms): 9 to 29 s each on 8 vCPUs (AMD EPYC).", "HSE06-D3(BJ) single point of a molecule in our DFT code, with a search for lower electronic states, 2 runs (16 to 46 atoms): 27 to 351 s each on 16 vCPUs (AMD EPYC, Intel Xeon).", "ωB97M-V single point of a molecule in our DFT code, with a search for lower electronic states (16 atoms): 129 s on 16 vCPUs (AMD EPYC).", "HSE06-D3(BJ) single point of a molecule in our DFT code, with a search for lower electronic states, 2 runs (2 to 4 atoms): 19 to 24 s each on 8 vCPUs (AMD EPYC).", "ωB97M-V single point of a molecule in our DFT code, with a search for lower electronic states, 2 runs (2 to 4 atoms): 60 to 66 s each on 8 vCPUs (AMD EPYC).", "r²SCAN+rVV10 single point of a molecule in our DFT code, with a search for lower electronic states (46 atoms): 228 s on 16 vCPUs (Intel Xeon).", "rev-vdW-DF2 single point of a molecule in our DFT code, with a search for lower electronic states (46 atoms): 48 s on 16 vCPUs (AMD EPYC).", "RPBE single point of a molecule in our DFT code, with a search for lower electronic states (46 atoms): 51 s on 16 vCPUs (AMD EPYC).", "a run of our DFT code that needed more memory (46 atoms): 453 s on 16 vCPUs (Intel Xeon).", "ωB97M-V single point of a molecule in our DFT code, with a search for lower electronic states (46 atoms): 2,449 s on 32 vCPUs (Intel Xeon).", "r²SCAN+rVV10 single point of the bulk crystal in our DFT code, with a search for lower electronic states (4 atoms): 5 s on 16 vCPUs (AMD EPYC).", "rev-vdW-DF2 single point of the bulk crystal in our DFT code, with a search for lower electronic states (4 atoms): 4 s on 16 vCPUs (AMD EPYC).", "RPBE single point of the bulk crystal in our DFT code, with a search for lower electronic states (4 atoms): 5 s on 16 vCPUs (AMD EPYC).", "HSE06-D3(BJ) single point of the bulk crystal in our DFT code, with a search for lower electronic states (4 atoms): 13 s on one H200.", "ωB97M-V single point of the bulk crystal in our DFT code, with a search for lower electronic states (4 atoms): 16 s on one H200."]}